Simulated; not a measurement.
{"formula": "CsSb(PO4)2", "space_group": "R-3", "property": "spin–orbit splittings at the band edges", "method": {"name": "r²SCAN with spin–orbit coupling", "program": "dft", "known_error": "In our tests on 11 semiconductors with no atom heavier than tellurium, r²SCAN's split-off energies were typically 5% under the measured ones (in Carrier and Wei, arXiv:cond-mat/0403409), while its gaps are usually too narrow, and its spin splittings have had only one test against measurement (Sakano et al., arXiv:1205.3005)."}, "notes": ["The bands, and so the gap, were made self-consistent with spin–orbit coupling, with no atom moved.", "The crystal has an inversion, which with time reversal keeps every level twofold, so no band's spins are split.", "Coordinates of k are in the reciprocal axes of the conventional cell.", "The remaining notes are on the crystal's structure and ground state.", "The gap in r²SCAN is typically 20 to 30% too narrow, by our tests."], "structure": {"cell": {"a": 4.842, "c": 27.798}, "sites": [["Cs", "3a", 0, 0, 0], ["Sb", "3b", 0, 0, 0.5], ["P", "6c", 0, 0, 0.2291], ["O", "6c", 0, 0, 0.2823], ["O", "18f", 0.0173, 0.3859, 0.875]], "relaxed_in": "r²SCAN", "starting_structure": "a calculated one from the Alexandria database"}, "values": {"r²SCAN_gap_without_the_coupling_eV": 4.1, "r²SCAN_gap_with_the_coupling_eV": 4.09, "valence_top_at": "zone-boundary point k = (0, 0, 1.5)", "conduction_bottom_at": "Γ", "valence_spin_splitting_meV": 0, "valence_spin_splitting_coefficient_α_eV_Å": 0, "conduction_spin_splitting_meV": 0, "conduction_spin_splitting_coefficient_α_eV_Å": 0}, "ground_state": {"method": "r²SCAN", "program": "dft", "energy_above_hull_meV_per_atom": 0, "magnetic_order": "none"}, "notes_on_the_results": {"notes": ["Without the coupling, neither edge is a threefold level that lies clear of the other bands, so no split-off energy is given."]}, "run_times": {"this_property": ["r²SCAN+SOC single point with band energies (12 atoms, 50 k-points, with a search for the band edges over many further k-points): 12 s on 16 vCPUs (Intel Xeon)."]}}